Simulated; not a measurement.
{"property": "segregation of a dopant, solute or vacancy to a planar fault", "host": "Ru", "host_structure": "hcp", "fault": "I1 stacking fault on (0 0 0 1)", "guest": "S on a site of Ru", "series": ["Guests on sites of Ru at the I1 stacking fault on (0 0 0 1) in hcp Ru"], "definition": "A segregation energy is that of the cell with the guest at a site, less that with it at the reference, 10.7 Å from the fault's middle. A negative one means that the fault binds the guest.", "method": "r²SCAN, with plane waves and PAW, in a fixed periodic cell of 132 sites, in which the faults lie 23 Å apart and the guest 9.4 Å from its images. The learned potential PET-MAD, which knows no charge, relaxed 15 starts, with the guest or its neighbours pushed off each site. r²SCAN relaxed every atom, from each ideal site and from a form off it, keeping each start's symmetry. The plane waves faded out smoothly about a cutoff of 450 eV, with Gaussian smearing of 0.2 eV, and energies are taken to zero width. It was relaxed on 4×4×1 k-points, and its energy is on 7×7×2. The DFT code's search for lower electronic states ran on each final structure, on the coarser mesh, and included magnetic ones. PBEsol and RPBE repeated the main sites as single points on r²SCAN's structures, at 360 and 360 eV. The structures were scaled by 0.996 for PBEsol and 1.011 for RPBE, which brings the pure host to that functional's own volume. There is no spin–orbit coupling, and no vibration or temperature. Neighbours are listed out to 3.22 Å, or to 1.22 times the nearest one's distance if that is more. As the guest left the centre of a far site, it was also pushed that way at each site where it had stayed at the centre, and the opposite way to its move at every site, and relaxed again.", "known_errors": "No segregation energy has been checked directly. The changes that they imply in an intrinsic fault's energy missed their check against four measured alloys of Cu and Ag, with 5 to 10% of solute: all fell, as measured, but the median error was 75% (8 mJ/m²), and the three of Cu fell too far. Wider or longer cells, or denser k-meshes, moved the energies of ten substitutional solutes in nonmagnetic elemental metals by 0.005 eV (5%) on average, and at most by 0.02. Larger cells weren't tried in compounds. A search with three times the starts and no symmetry changed one of 13 cases drawn at random, none of them an interstitial, by over 0.01 eV. That was Ni in TiN, by 0.06, which can leave its site in several directions. A metal's expansion is an estimate, corrected by the finer mesh's stress and a guessed stiffness, and can differ by 0.05 Å from its relaxed structure's.", "doubts": ["Some of these results are doubtful; see the notes after them."], "segregation_energy_on_the_site_nearest_the_fault's_middle_eV": {"r2SCAN": -0.398, "PBEsol": -0.339, "RPBE": -0.346}, "agreement": "The methods agree on the sign. They span 0.059, or 16% of their mean size.", "sites": [{"height_ang": 0.0, "segregation_energy_eV": {"r2SCAN": -0.398, "PBEsol": -0.339, "RPBE": -0.346}, "r2SCAN": {"without_the_guest": {"stacking": "cubic", "neighbours_ang": "6 Ru at 2.673, 6 Ru at 2.704", "bader_charge_e": -0.01}, "neighbours_ang": "1 Ru at 2.371, 1 Ru at 2.379, 1 Ru at 2.444, 1 Ru at 2.450, 1 Ru at 2.546, 2 Ru at 2.843, 1 Ru at 2.896, 2 Ru at 2.973", "move_off_the_site_ang": 0.52, "bader_charge_e": -0.58, "segregation_on_the_coarser_mesh_eV": -0.396}}, {"height_ang": -2.17, "segregation_energy_eV": {"r2SCAN": -0.281, "PBEsol": -0.261, "RPBE": -0.249}, "r2SCAN": {"without_the_guest": {"stacking": "hexagonal", "neighbours_ang": "3 Ru at 2.622, 3 Ru at 2.673, 6 Ru at 2.704", "bader_charge_e": 0.0}, "neighbours_ang": "2 Ru at 2.351, 1 Ru at 2.538, 1 Ru at 2.556, 1 Ru at 2.579, 1 Ru at 2.591, 1 Ru at 2.796, 1 Ru at 2.807, 1 Ru at 2.985, 1 Ru at 3.039, 1 Ru at 3.144, 1 Ru at 3.155", "move_off_the_site_ang": 0.48, "bader_charge_e": -0.57, "segregation_on_the_coarser_mesh_eV": -0.297}}, {"height_ang": -4.28, "segregation_energy_eV": {"r2SCAN": -0.016}, "r2SCAN": {"without_the_guest": {"stacking": "hexagonal", "neighbours_ang": "3 Ru at 2.622, 3 Ru at 2.643, 6 Ru at 2.704", "bader_charge_e": 0.01}, "neighbours_ang": "2 Ru at 2.306, 1 Ru at 2.321, 2 Ru at 2.747, 2 Ru at 2.777, 2 Ru at 2.807, 2 Ru at 3.061, 1 Ru at 3.082", "move_off_the_site_ang": 0.48, "bader_charge_e": -0.52, "segregation_on_the_coarser_mesh_eV": 0.007}}, {"height_ang": -8.55, "segregation_energy_eV": {"r2SCAN": -0.018}, "r2SCAN": {"without_the_guest": {"stacking": "hexagonal", "neighbours_ang": "3 Ru at 2.641, 3 Ru at 2.649, 6 Ru at 2.704", "bader_charge_e": 0.0}, "neighbours_ang": "2 Ru at 2.356, 2 Ru at 2.478, 2 Ru at 2.616, 2 Ru at 2.808, 1 Ru at 2.903, 1 Ru at 3.046, 2 Ru at 3.152", "move_off_the_site_ang": 0.48, "bader_charge_e": -0.56, "segregation_on_the_coarser_mesh_eV": -0.053}}, {"height_ang": -10.68, "role": "the reference", "stands_at_eV": 0.0, "r2SCAN": {"without_the_guest": {"stacking": "hexagonal", "neighbours_ang": "6 Ru at 2.640, 6 Ru at 2.704", "bader_charge_e": 0.0}, "neighbours_ang": "2 Ru at 2.366, 2 Ru at 2.408, 1 Ru at 2.696, 2 Ru at 2.787, 2 Ru at 2.802, 2 Ru at 3.107, 1 Ru at 3.137", "move_off_the_site_ang": 0.5, "bader_charge_e": -0.55}}], "change_in_the_fault's_energy_for_each_percent_of_those_sites_mJ_per_m2": {"about": "It's an estimate for dilute guests spread at random, with no segregation. One part sums the energies on the 5 atomic planes of Ru nearest the fault, and is uncertain by about 2.3, from the reference alone. The other is from the fault's own stress, as each per cent changes the lattice by +0.038%, taken as alike along all axes.", "r2SCAN": -24.6, "its_parts": {"from_the_sites": -25.1, "from_the_lattice": 0.5}}, "relaxation_volume_at_the_reference_from_the_cell's_pressure_r2SCAN_ang3": 1.6, "clean_fault_r2SCAN": {"energy_mJ_per_m2": 353, "expansion_along_the_normal_ang": 0.04, "volume_for_each_site_ang3": 13.52}, "perfect_crystal_r2SCAN": {"space_group": "P6_3/mmc (194)", "unstrained_cell_to_which_the_indices_refer": {"a_ang": 2.704, "b_ang": 2.704, "c_ang": 4.263, "alpha": 90.0, "beta": 90.0, "gamma": 120.0}, "bulk_modulus_at_fixed_shape_and_sites_GPa": 338}, "structures_r2SCAN": {"about": "The atoms are those nearest the guest, in Å from it, with z along the fault's normal.", "cell_ang": [[8.113, -4.684, 0.0], [0.0, 9.368, 0.0], [-1.352, 0.781, 23.483]], "at_a_height_of_0.0_ang": ["S 0.000 0.000 0.000", "Ru -1.397 1.910 -0.152", "Ru 1.402 1.916 -0.151", "Ru 1.352 0.278 2.017", "Ru -1.356 0.277 2.022", "Ru 0.006 1.048 -2.320", "Ru -2.789 -0.521 -0.157", "Ru 2.792 -0.519 -0.154", "Ru -0.003 -2.071 2.024", "Ru -1.337 -1.294 -2.317", "Ru 1.346 -1.292 -2.317", "Ru 1.381 -2.909 -0.145", "Ru -1.382 -2.912 -0.147", "Ru -0.002 2.628 2.034", "Ru -2.693 1.046 -2.317", "Ru 2.704 1.047 -2.318", "Ru 2.694 -2.062 2.014", "Ru -2.699 -2.062 2.015", "Ru -0.004 -0.503 4.129", "Ru 0.002 4.188 -0.146", "Ru 2.703 2.631 2.033", "Ru -2.709 2.630 2.032", "Ru 0.004 -3.620 -2.306", "Ru -1.351 3.400 -2.323", "Ru 1.363 3.402 -2.322", "Ru 0.009 -0.509 -4.420", "Ru 4.061 1.831 -0.146", "Ru -4.054 0.283 2.029", "Ru 1.350 1.839 4.138", "Ru -1.359 1.841 4.137"], "at_the_reference": ["S 0.000 0.000 0.000", "Ru 1.031 1.001 1.880", "Ru -0.351 -1.393 1.880", "Ru 2.384 0.202 -0.276", "Ru 1.017 -2.165 -0.276", "Ru -1.698 0.980 1.851", "Ru 0.966 0.999 -2.416", "Ru -0.382 -1.336 -2.416", "Ru 0.999 2.603 -0.275", "Ru -1.755 -2.167 -0.275", "Ru -3.087 0.208 -0.285", "Ru -1.724 2.570 -0.285", "Ru -1.721 0.994 -2.427", "Ru 2.362 -1.364 1.874", "Ru 2.332 -1.346 -2.413", "Ru -3.058 -1.356 1.855", "Ru -0.355 3.327 1.855", "Ru -0.350 0.202 3.990", "Ru -3.067 -1.344 -2.400", "Ru -0.369 3.328 -2.400", "Ru 3.720 0.981 1.868", "Ru 1.010 -3.712 1.868", "Ru 3.697 -2.135 -0.275", "Ru 2.359 3.319 1.868", "Ru -1.695 -3.702 1.868", "Ru 3.689 2.545 -0.275", "Ru -0.359 -4.467 -0.275", "Ru 3.699 0.991 -2.407", "Ru 0.992 -3.699 -2.407", "Ru -0.374 0.216 -4.513"]}, "notes_on_the_results": {"doubts": ["The guest lies 0.5 Å off its site at the reference, and not every direction was tried at each site. "]}, "run_times": ["r²SCAN relaxation of the perfect crystal, in the DFT code (2 atoms): 19 s on 8 vCPUs (AMD EPYC).", "r²SCAN relaxation of a fault, with single points of it and of the perfect crystal, in the DFT code (11 atoms): 214 s on 16 vCPUs (AMD EPYC).", "a search of a guest's sites and forms on the learned potential PET-MAD (132 atoms): 68 s on 16 vCPUs (AMD EPYC).", "r²SCAN runs of the wide cell without a guest, in the DFT code, 2 runs (132 atoms): 101 to 324 s each on 16 vCPUs (AMD EPYC).", "r²SCAN relaxation and single point of a guest at one site, in the DFT code, 10 runs (132 atoms): 1,668 to 3,986 s each on 16 vCPUs (AMD EPYC, Intel Xeon 6975P-C).", "r²SCAN relaxation and single point of a guest at one site, in the DFT code, 3 runs (132 atoms): 1,041 to 1,209 s each on 32 vCPUs (AMD EPYC).", "r²SCAN relaxation and single point of a guest at one site, in the DFT code, 2 runs (132 atoms): 61 to 64 s each on one H100.", "PBEsol search for the perfect crystal's volume, in the DFT code (2 atoms): 7 s on 8 vCPUs (AMD EPYC).", "PBEsol single points on r²SCAN's structures, in the DFT code, 3 runs (132 atoms): 554 to 1,337 s each on 16 vCPUs (AMD EPYC, Intel Xeon 6975P-C).", "RPBE search for the perfect crystal's volume, in the DFT code (2 atoms): 9 s on 8 vCPUs (AMD EPYC).", "RPBE single points on r²SCAN's structures, in the DFT code, 3 runs (132 atoms): 779 to 1,043 s each on 16 vCPUs (AMD EPYC, Intel Xeon 6975P-C)."]}